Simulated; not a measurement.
{"formula": "FrSc(SeO4)2", "space_group": "P-3", "property": "point defect", "of": {"defect": "interstitial Fr"}, "method": {"name": "r²SCAN supercell at one k-point, searched from several starting structures in PBEsol, corrected for its size, and set against HSE06's band edges", "program": "VASP 6.6.1, with our DFT code for the band edges and the permittivity, and pydefect 0.10.1 for the correction", "known_error": "This sort of defect wasn't checked systematically, but donors' levels deeper than 0.1 eV were 0.4 eV from measured ones on average, and anion vacancies' 0.6 eV; formation energies were 0.5 eV off for Schottky and Frenkel pairs, nearly all in halides, and a like calculation of neutral oxygen vacancies was 0.8 eV off."}, "notes": ["Charges from +1 to −1 were calculated, in a supercell of 48 atoms whose images lie 10.5 Å apart. There, at one mean-value k-point, away from Γ, VASP relaxed seven defect structures with PBEsol, and then, with r²SCAN, the best at each charge that the defect held. A relaxation stops, often at its first step in the second functional, once it is predicted to gain under 4 meV more in the first or 8 meV in the second, and that gain is counted. One that runs out of steps may have up to 50 meV left. The size correction (after Kumagai and Oba) uses a static permittivity of 7.2 to 7.3 by axis.", "The remaining notes are on the crystal's structure and ground state.", "Nearly all the compounds of Fr from which the hull is built are copies of like elements' compounds, so a missing competing phase is likelier than usual.", "The gap in r²SCAN is typically 20 to 30% too narrow, by our tests."], "values": {"host_band_gap_eV": 6.21, "stable_charges": [1, -1], "transition_levels": [{"charges": "+1/-1", "above_valence_band_eV": 4.3, "below_conduction_band_eV": 1.92}], "formation_energy_with_fermi_level_at_valence_band_top_eV": {"+1": -1.42, "0": 3.1, "-1": 7.17}, "formation_energy_with_fermi_level_in_mid_gap_eV": 1.69, "growth_for_these_energies": {"chemical_potentials_from_elements_at_0_K_eV": {"Fr": -3.39}, "in_equilibrium_with": ["solid Fr₂SeO₄ (structure by analogy)", "solid Sc₂O₃ from the Materials Project", "solid FrSc(SeO₃)₂ (structure by analogy)"]}, "opposite_growth": {"chemical_potentials_from_elements_at_0_K_eV": {"Fr": -3.85}, "in_equilibrium_with": ["solid FrSc(SeO₃)₂ (structure by analogy)", "solid Sc₂Se₅O₁₃ (structure by analogy)", "solid Sc₂(SeO₃)₃ from the Materials Project"], "adds_to_formation_energy_eV": 0.45}, "capture_of_a_carrier": {"charge_before": -1, "captures": "hole", "zero_phonon_line_eV": 4.07, "relaxation_energy_eV": 1.34, "mean_phonon_energy_meV": 59, "huang_rhys_factor": null, "classical_barrier_to_nonradiative_capture_eV": 1.4, "emission_peak_if_radiative_eV": 2.74, "emission_width_at_300_K_eV": 0.73}}, "structure": {"cell": {"a": 5.263, "c": 9.144}, "sites": [["Fr", "1a", 0, 0, 0], ["Sc", "1b", 0, 0, 0.5], ["Se", "2d", "1/3", "2/3", 0.304], ["O", "2d", "1/3", "2/3", 0.1271], ["O", "6g", 0.0678, 0.3486, 0.3646]], "relaxed_in": "r²SCAN", "starting_structure": "a guess, made by putting other elements into another crystal's structure, with its cell estimated from like compounds, by learned potentials and a fit to DFT's volumes"}, "ground_state": {"method": "r²SCAN", "program": "our DFT code", "energy_above_hull_meV_per_atom": 0, "magnetic_order": "none"}, "notes_on_the_results": {"notes": ["Aligned by the mean electrostatic potential, HSE06's valence-band top lies 0.83 eV below r²SCAN's, and its conduction-band bottom 0.55 eV above r²SCAN's, whose gap is 4.83 eV with the supercell's settings. These values leave out spin–orbit coupling, which narrows the ground state's gap by 0.04 eV. Unless it is said below, a deep level stays put while those edges move, so its depth changes by that edge's shift.", "The level (+1/−1) takes more than one electron at once (negative U), and there the charge 0 lies 0.22 eV higher.", "At a charge of +1, it has 7 O at 2.69 to 3.11 Å. At a charge of −1, it has 9 O at 2.81 to 3.36 Å and 1 Se at 3.41 Å, and one O atom has moved 0.9 Å off its site.", "By these energies the crystal can't form from O₂ at 1000 K and 1 bar (−1.10 eV for O), so the growth that needs the least of that gas is taken, whether or not it is the best. From its element at 0 K, whatever else that would form, it costs 3.39 eV less.", "At a charge of −1 the defect can capture a hole from the valence-band top, which frees 4.07 eV. The atoms then move, by 5.4 amu^½ Å in mass-weighted distance, and give 1.34 eV to phonons, so the emission peaks at 2.74 eV. Of that relaxation, 0.35 eV is the correction for the cell's size, mostly for the ions' polarisation beyond it. The motion and its forces are only those within the cell. By the forces that set off that motion, the phonons' mean energy is 59 meV, and so the Huang–Rhys factor is 23. That makes the band 0.66 eV wide at half its height in the cold, and 0.73 eV at 300 K. The two states' parabolas cross 1.4 eV up, which is the classical barrier to capture without light. Any error in HSE06's gap passes into these energies. This capture is at the level (0/−1), 4.07 eV above the valence-band top and 2.14 eV below the conduction-band bottom. That isn't among the levels above, since the state at a charge of 0 misses being stable by 0.22 eV where it comes nearest. In that state, with one unpaired electron and 85% of the atoms' spin on two O and one Se, it has 8 O at 2.78 to 3.23 Å. Stiff modes rule the phonons' mean energy, and far softer ones the atoms' motion, so that Huang–Rhys factor can't be trusted. The hole is taken from its band's edge, though by this method it first traps itself in this crystal, by 1.12 eV, which would lower the zero-phonon line by as much. In our tests in GaN, this method's emission peaks were 0.15 to 0.9 eV too low.", "With the Fermi level less than 1.42 eV above the valence-band top its energy is below zero, so it would form until it had pushed the Fermi level back.", "Each charge's spin was chosen at a k-point that splits degenerate levels, and in PBEsol unless another came close there, so a higher one may be the true one. Only its likeliest places were calculated, so a lower one may have been missed. Only the nearest neighbours are listed, so longer bonds may be left out. HSE06 often makes so wide a gap too narrow, by a few tenths of an eV or, in the widest, by over 2 eV, so levels may lie further from one edge or both than is given, and one just inside the true gap may be missed. The edges' error also passes into the formation energies of charged states, and of those with a shallow or localised carrier."]}, "run_times": {"this_property": ["Our DFT code, r²SCAN single point (12 atoms, 48 k-points): 10 s on 4 vCPUs (Intel Xeon).", "Our DFT code, HSE06 single point (12 atoms, 32 k-points): 19 s on 16 vCPUs (AMD EPYC).", "Our DFT code, r²SCAN single point with band energies (12 atoms, 144 k-points, bands at 4 k-points): 18 s on 4 vCPUs (Intel Xeon).", "Our DFT code, r²SCAN DFPT Γ-point phonons, permittivity and Born charges with their ground state (12 atoms, 48 k-points, 4×4×4 k-mesh for the field's response in a reduced basis, 128-point k-mesh for the sum of the electric susceptibility): 4.0 min on 16 vCPUs (Intel Xeon).", "pydefect, finite-size charge corrections, 8 runs: 2 s each on 4 vCPUs (Intel Xeon), summing to 16 s.", "Its runs, timed or not, include those on the perfect crystal, and any on an element, but not those behind its hull of competing phases."]}}